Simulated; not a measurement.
{"formula": "Fe3AuN", "space_group": "Pm-3m", "property": "electric field gradients and quadrupole couplings", "method": {"name": "r²SCAN", "program": "dft", "known_error": "In our tests on 74 crystals, none a known magnet or with a U, 83 quadrupole couplings lay typically 10% from the measured ones, but small ones can be far off, and in four salts with nearly degenerate d orbitals Fe's Mössbauer splittings were mostly 1.6 to 3 times too large."}, "notes": ["The gradients are for atoms at rest. Vzz is the tensor's principal value of largest size.", "Spin–orbit coupling is left out, which can move the gradients at and beside Au. In our tests it moved some heavy elements' by next to nothing, and Bi's in Bi₂Se₃ by over half.", "The gradients are those of the magnetic state, whose order, uneven filling of the orbitals or slight distortion can give a site a gradient or an asymmetry that the structure's symmetry forbids. Where it makes a site's atoms differ, the largest is given.", "The remaining notes are on the crystal's structure and ground state.", "r²SCAN can give a metal moments that are too large, or that the real one lacks, and can choose the wrong order."], "structure": {"cell": {"a": 3.881}, "sites": [["Fe", "3c", 0, 0.5, 0.5], ["Au", "1a", 0, 0, 0], ["N", "1b", 0.5, 0.5, 0.5]], "relaxed_in": "r²SCAN", "starting_structure": "a calculated one, made by putting other elements into a structure from the Materials Project or the Crystallography Open Database and relaxing it with the learned potential PET-OMat"}, "values": {"sites": {"Fe": {"Vzz_1e21_V_per_m2": -2.08, "asymmetry": 0.0, "Vzz_axis": "along ⟨100⟩ (towards a neighbouring N)"}, "Au": {"Vzz_1e21_V_per_m2": 0.0}, "N": {"Vzz_1e21_V_per_m2": 0.0}}}, "ground_state": {"method": "r²SCAN", "program": "dft", "energy_above_hull_meV_per_atom": 0, "magnetic_order": "ferromagnetic"}, "notes_on_the_results": {"notes": ["Among the atoms of Fe, Vzz lies along 3 different directions.", "By Löwdin's projections, Fe's d orbitals hold 6.66 electrons, and dxy + dx²−y² − (dxz + dyz)/2 − dz² is +0.30, with z along the axis of Vzz. These counts move charge from anions to cations, so they compare only between sites with like neighbours, and to about 0.03 electron. A positive imbalance makes Vzz more positive, but uneven p orbitals, which aren't counted, often outweigh it."]}, "run_times": {"this_property": ["r²SCAN single point with electric field gradients, 2 runs (5 atoms, spin-polarised): 36 s (3,456 k-points) and 49 s (6,912 k-points) on 4 vCPUs (AMD EPYC).", "r²SCAN single point (5 atoms, 1,458 k-points, spin-polarised): 23 s on 4 vCPUs (AMD EPYC).", "Together these used 7.2 vCPU-minutes."]}}